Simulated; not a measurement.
{"formula": "YIr3Cu2", "space_group": "P6/mmm", "property": "Bader charges", "method": {"name": "r²SCAN, with Bader's analysis of the density", "program": "our DFT code", "known_error": "In our tests on over 100 crystals, our DFT code's and VASP's mean charges of an element differed by 0.01 e in the median, and by about 0.3 e at most, in perchlorates, where our DFT code's match a calculation with all the electrons."}, "notes": ["A Bader charge is not an oxidation state: in a salt it's usually smaller, and in an alloy it also counts how the atoms share the space.", "Our own script averages the atoms' charges, and gives any maximum of the density on a bond between two like atoms of a non-metal or metalloid to those atoms.", "Electrons between the atoms, as in an electride, count as an atom's unless the density has a maximum there.", "The values leave out spin–orbit coupling."], "caution": "The crystal's structure or ground state is in some doubt; see the notes after the results.", "values": {"mean_charges_e": {"Y": 1.91, "Ir": -0.68, "Cu": 0.07}, "mean_basin_volumes_Å3": {"Y": 14.7, "Ir": 19.5, "Cu": 11.6}}, "structure": {"cell": {"a": 5.251, "c": 4.044}, "sites": [["Y", "1a", 0, 0, 0], ["Ir", "3g", 0.5, 0, 0.5], ["Cu", "2c", "1/3", "2/3", 0]], "relaxed_in": "r²SCAN", "starting_structure": "a calculated one from the Alexandria database"}, "ground_state": {"method": "r²SCAN", "program": "our DFT code", "energy_above_hull_meV_per_atom": 107, "magnetic_order": "antiferromagnetic", "kind_of_order_is_decided_in_this_method": false}, "notes_on_the_results": {"notes": ["The remaining notes are on the crystal's structure and ground state.", "The magnetic order is undecided, since the lowest states are too close to rank with confidence. Only some starts reach its moments, and DFT often gives such a metal moments that the real one lacks, so this one's may not be real.", "The moments vanish in a run with spin–orbit coupling, so the magnetic order that is given may exist only without it."]}, "run_times": {"this_property": ["Our DFT code, r²SCAN single point with Bader charges (12 atoms, 600 k-points, spin-polarised): 26 s on 16 vCPUs (Intel Xeon)."]}}